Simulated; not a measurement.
{"formula": "CaGeO3", "space_group": "C2/c", "property": "Seebeck coefficient against doping and temperature", "of": {"carriers": "holes"}, "method": {"name": "Boltzmann equation at a constant relaxation time, on r²SCAN's bands with spin–orbit coupling", "program": "The DFT code and BoltzTraP2 26.3.1", "known_error": "In our only tests with gaps over 1 eV in r²SCAN, on three oxides and TiCoSb, whose gaps reach 2.2 eV, it fell short of all 14 measured coefficients, typically by a third."}, "notes": ["BoltzTraP2 interpolated the bands from 211 k-points that symmetry leaves distinct, and misses further points near the edges by about 2 meV.", "Each mass is that of one parabolic band with as many holes and the same conductivity or Seebeck coefficient.", "The values without an axis are for grains of all orientations side by side. In so low a symmetry the axes are the conductivity's principal ones, which are found anew at each doping and temperature.", "While one sign of carrier conducts, the coefficient depends on how the relaxation time changes with energy, and not on its length. The second set of values has scattering in proportion to the density of states, which in doped crystals missed measurements by more, nearly always falling short, and sometimes had the wrong sign.", "Doping only moves the Fermi level in the static crystal's bands, which is crude at 10²¹ per cm³. Phonon drag and polarons are left out, and whether the crystal can be so doped or so heated isn't calculated.", "The remaining notes are on the crystal's structure and ground state.", "The gap in r²SCAN is typically 20 to 30% too narrow, by our tests."], "caution": "Some of these results are doubtful; see the notes after them.", "values": {"net_doping_per_cm3": [1e+18, 1e+19, 1e+20, 1e+21], "seebeck_coefficient_microvolt_per_K": {"300 K": [675, 478, 285, 124], "600 K": [759, 560, 363, 169], "900 K": [795, 596, 398, 201]}, "seebeck_coefficient_with_scattering_by_density_of_states_microvolt_per_K": {"300 K": [594, 396, 205, 55], "600 K": [698, 499, 303, 123], "900 K": [752, 554, 356, 166]}, "seebeck_coefficient_by_axis_microvolt_per_K": {"best conducting": {"300 K": [690, 492, 300, 136], "600 K": [768, 569, 371, 175], "900 K": [796, 597, 399, 199]}, "second": {"300 K": [630, 432, 237, 62], "600 K": [710, 512, 314, 125], "900 K": [769, 570, 373, 184]}, "third": {"300 K": [662, 465, 271, 106], "600 K": [752, 554, 356, 169], "900 K": [819, 621, 424, 236]}}, "conductivity_over_relaxation_time_1e18_per_ohm_m_s": {"300 K": [0.0088, 0.088, 0.86, 7.5], "600 K": [0.0064, 0.064, 0.63, 5.6], "900 K": [0.0048, 0.048, 0.48, 4.3]}, "conductivity_over_relaxation_time_by_axis_1e18_per_ohm_m_s": {"best conducting": {"300 K": [0.019, 0.18, 1.8, 18], "600 K": [0.015, 0.15, 1.5, 14], "900 K": [0.012, 0.12, 1.1, 10]}, "second": {"300 K": [0.0051, 0.051, 0.48, 2.8], "600 K": [0.0025, 0.025, 0.24, 1.7], "900 K": [0.0016, 0.016, 0.15, 1.3]}, "third": {"300 K": [0.0027, 0.026, 0.26, 2.0], "600 K": [0.0017, 0.017, 0.17, 1.4], "900 K": [0.0014, 0.013, 0.13, 1.2]}}, "fermi_level_below_the_valence_band_top_eV": {"300 K": [-0.14, -0.08, -0.01, 0.07], "600 K": [-0.34, -0.22, -0.1, 0.03], "900 K": [-0.57, -0.39, -0.21, -0.02]}, "conductivity_mass_in_electron_masses": {"300 K": [3.2, 3.2, 3.3, 3.8], "600 K": [4.4, 4.4, 4.5, 5.0], "900 K": [5.9, 5.9, 5.9, 6.5]}, "seebeck_mass_in_electron_masses": {"300 K": [4.1, 4.1, 4.2, 4.7], "600 K": [3.9, 3.9, 3.9, 3.6], "900 K": [3.4, 3.4, 3.4, 3.2]}, "highest_power_factor_over_relaxation_time_1e10_W_per_m_K2_s": {"300 K": 12, "600 K": 16, "900 K": 17}, "doping_at_that_power_factor_per_cm3": {"300 K": 8e+20, "600 K": 8e+20, "900 K": 1e+21}, "seebeck_coefficient_at_that_power_factor_microvolt_per_K": {"300 K": 138, "600 K": 185, "900 K": 201}, "gap_of_these_bands_eV": 3.83}, "structure": {"cell": {"a": 10.373, "b": 9.636, "c": 5.481, "beta": 102.03}, "sites": [["Ca", "4e", 0, 0.0959, 0.25], ["Ca", "4e", 0, 0.6958, 0.25], ["Ge", "8f", 0.2107, 0.4065, 0.2691], ["O", "8f", 0.1194, 0.0997, 0.6559], ["O", "8f", 0.1278, 0.2629, 0.139], ["O", "8f", 0.1493, 0.457, 0.5432]], "relaxed_in": "r²SCAN", "starting_structure": "a calculated one from the Alexandria database"}, "ground_state": {"method": "r²SCAN", "program": "dft", "energy_above_hull_meV_per_atom": 14, "magnetic_order": "none"}, "notes_on_the_results": {"notes": ["The bands have a gap of 3.83 eV, against a gap of 3.83 eV without spin–orbit coupling.", "Within 0.3 eV of their top, the valence bands have maxima at the zone-boundary point k = (1, 0, 0) (one valley), at a point near k = (0.43, 0, 0.07) (2 valleys, 0.22 eV lower) and at the zone-boundary point k = (1, 0, 0) (one valley, 0.28 eV lower). Here k is in the reciprocal axes of the conventional cell. Valleys with a barrier of under 15 meV between them count as one.", "The highest power factor is sought among the dopings of 10¹⁷ to 10²¹ per cm³ that give the coefficient the carriers' own sign, and leave the Fermi level within 0.5 eV of the gap. At 900 K it is still rising at one of those limits.", "The remaining notes are on the crystal's structure and ground state.", "The crystal lies 14 meV per atom above another structure of this formula, one from the Materials Project in space group I4_1/a."]}, "run_times": {"this_property": ["r²SCAN+SOC single point with band energies, 3 runs (20 atoms, 40 k-points): from 34 s (bands at 47 k-points) to 95 s (bands at 156 k-points) on 16 vCPUs (AMD EPYC), summing to 2.8 min.", "BoltzTraP2, band interpolation and Boltzmann transport (20 atoms, 13 bands, 211 irreducible k-points): 5 s on 4 vCPUs (Intel Xeon).", "BoltzTraP2, band interpolation and search for valleys (20 atoms, 13 bands, 211 irreducible k-points): 2 s on 4 vCPUs (Intel Xeon).", "Together these used 45 vCPU-minutes."]}}